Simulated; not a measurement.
{"formula": "Li7N2I", "space_group": "R3m", "property": "orbital make-up of the electronic states", "method": {"name": "r²SCAN, with Löwdin's projections of the states", "program": "our DFT code", "known_error": "In our tests on 61 crystals, our DFT code and VASP agreed within 0.05 eV on a centre and 1 point on a share nine times in ten, but another choice of orbitals often changes a share by 10 to 60% of itself, and typically moves a centre by 0.1 eV, or by 0.3 for an early metal's d and 0.7 for a metal's p."}, "notes": ["Our DFT code projects the states on free atoms' orbitals, made orthogonal by Löwdin's method, and our own script averages over energy, so counts and shares are approximate.", "A shell's centre is the mean energy of the middle 80% of its filled states, over all its element's atoms, and its marks are the means around their 10% and 90% points. Its count includes its share of the bonds, so a formally empty shell has one too.", "What a shell has below the lowest energy that is counted, as in the 2s bands of N, O and F, is left out, so its count can be short.", "Energies are from the valence-band top, and states are counted down to −12 eV. A shell may have gaps between its marks, so its centre is a mean and needn't be a level. Weight in a distant band can pull a mark far out, and the centre too.", "The shares of the highest filled and the lowest empty state are means over any states that are degenerate with them. Those within 0.3 eV can differ, since a flatter band nearby can outweigh that state.", "These states are calculated without spin–orbit coupling, which would split I 5p.", "The remaining notes are on the crystal's structure and ground state.", "The gap in r²SCAN is typically 20 to 30% too narrow, by our tests."], "caution": "Some of these results are doubtful; see the notes after them.", "structure": {"cell": {"a": 7.303, "c": 17.877}, "sites": [["Li", "3a", 0, 0, 0], ["Li", "3a", 0, 0, 0.1153], ["Li", "9b", 0.1154, 0.8846, 0.4137], ["Li", "9b", 0.1416, 0.8584, 0.1784], ["Li", "9b", 0.1721, 0.8279, 0.7266], ["Li", "9b", 0.2128, 0.7872, 0.9629], ["N", "3a", 0, 0, 0.2277], ["N", "9b", 0.154, 0.846, 0.0646], ["I", "3a", 0, 0, 0.6015], ["I", "3a", 0, 0, 0.8413]], "relaxed_in": "r²SCAN", "starting_structure": "a calculated one from the Materials Project"}, "values": {"filled_shells": {"N 2p": {"electrons_per_atom": 5.0, "centre_eV": -0.66, "lower_mark_eV": -1.4, "upper_mark_eV": -0.1}, "I 5p": {"electrons_per_atom": 5.6, "centre_eV": -3.66, "lower_mark_eV": -4.3, "upper_mark_eV": -2.6}}, "shares_within_0.3_eV_of_the_valence_band_top_percent": {"N 2p": 89, "I 5p": 2, "the rest": 9}, "shares_within_0.3_eV_of_the_conduction_band_bottom_percent": {"N 2p": 4, "I 5p": 1, "the rest": 95}, "shares_of_the_highest_filled_state_percent": {"N 2p": 89, "I 5p": 2, "the rest": 9}, "shares_of_the_lowest_empty_state_percent": {"N 2p": 1, "the rest": 99}}, "ground_state": {"method": "r²SCAN", "program": "our DFT code", "energy_above_hull_meV_per_atom": 1, "magnetic_order": "none"}, "notes_on_the_results": {"notes": ["The rest of the states lies in shells that aren't named, such as most elements' outer s, or in no orbital, as between the atoms. At the conduction-band bottom it is so large that the named shells are a poor description. Most metals' empty p shells aren't projected on, so their neighbours' counts and shares take in part of that weight.", "The remaining notes are on the crystal's structure and ground state.", "The crystal's relaxation began in space group Cm with 20 atoms in the primitive cell, and ended within 0.03 Å of the higher symmetry of space group R3m."]}, "run_times": {"this_property": ["Our DFT code, r²SCAN single point with density of states (20 atoms, 5×5×5 k-mesh, 10×10×10 k-mesh for the density of states): 1.8 min on 16 vCPUs (Intel Xeon)."]}}